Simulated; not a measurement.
{"formula": "Ta2NbIn", "space_group": "P4/mmm", "property": "optical response and colour of a metal", "method": {"name": "r²SCAN", "program": "dft", "known_error": "In our tests on 21 metals, its reflectance near 633 nm missed the measured one by 4 percentage points in the median, but by 19 to 28 in copper, TiN and AuAl₂, and in an earlier test by 38 in VN."}, "notes": ["The spectrum is that of independent particles, without local fields or spin–orbit coupling. The free electrons' damping isn't calculated, but taken as 0.1 eV. The transitions between bands are smeared by 0.1 eV, and their lifetimes, which would smooth peaks and dips, are left out.", "A reflectance is a flat surface's at normal incidence, and the colour is that of its mirror reflection in daylight. They and ε are means over polarisations. The film is free-standing and has that mean ε, and the sunlight is AM1.5G. The sphere is far smaller than the wavelength, and a value for a range is a mean over photon energy. The dip is the lowest clear local minimum from 390 to 750 nm, and its place is only rough.", "The lowest plasmon is taken as the first energy at which ε₁ rises through zero with an ε₂ under 2, or under 5 if that zero is sharp. The strongest peak of energy loss can lie far higher. Over 8 eV ε₁ often grazes zero, so the plasmon can be many eV wide, and another zero could have counted. Its energy hasn't been tested against measurement."], "values": {"unscreened_plasma_energy_of_free_electrons_eV": 3.82, "least_unscreened_plasma_energy_over_polarisations_eV": 3.08, "polarisation_of_plasmon_and_onset": "across c", "lowest_plasmon_eV": 19.23, "interband_onset_eV": null, "reflectance_percent": {"450 nm": 54, "550 nm": 51, "633 nm": 54, "650 nm": 55}, "permittivity_at_633_nm": {"ε1": 4.6, "ε2": 25}, "dip_in_reflectance": {"wavelength_nm": 550, "reflectance_percent": 51}, "interband_ε2": {"0.5 eV": 34, "0.75 eV": 28, "1 eV": 29, "1.25 eV": 32, "1.5 eV": 32, "2 eV": 24, "3 eV": 21, "5 eV": 14}, "colour_CIELAB": {"L*": 78, "a*": 2, "b*": -2, "C*": 2}, "sunlight_absorbed_by_an_opaque_piece_percent": 43, "daylight_through_a_10_nm_film_percent": 19, "width_of_hyperbolic_range_eV": 0.0, "absorption_of_a_small_sphere_in_water_um2_per_um3": {"400 to 700 nm": 10, "700 to 1350 nm": 3.7}, "mean_interband_ε2_from_800_to_2500_nm": 30}, "structure": {"cell": {"a": 3.436, "c": 6.36}, "sites": [["Ta", "2g", 0, 0, 0.2283], ["Nb", "1c", 0.5, 0.5, 0], ["In", "1d", 0.5, 0.5, 0.5]], "relaxed_in": "r²SCAN", "starting_structure": "a calculated one from the Alexandria database"}, "ground_state": {"method": "r²SCAN", "program": "dft", "energy_above_hull_meV_per_atom": 44, "magnetic_order": "none"}, "notes_on_the_results": {"notes": ["The free electrons' plasma energy is 3.82 eV (4.1 across c and 3.1 along c). The plasmon is given for light polarised across c, where the crystal conducts best. That polarisation's ε₁ first rises through zero at 0.75 eV, but with an ε₂ of 31 that is too damped to count as a plasmon. The lowest zero that is sharp, or has little loss, is the plasmon at 19.23 eV.", "Up to 8 eV, the mean ε₂ of the transitions between bands has a local peak of 33 at 1.6 eV. For light polarised across c, the ε₂ of the transitions between bands is already over 1 at 0.3 eV, the lowest energy that is looked at, so no onset is given. A clear window, in which it stays under 1 just above the plasmon, is looked for only where the plasmon lies under 5 eV.", "At 633 nm, depending on the polarisation, it reflects 53% across c and 57% along c, a contrast of 4 points.", "The absorption of a small sphere of it in water has no strong, clear peak between 0.5 and 5 eV, but rises to 39 μm² per μm³ by 5 eV. The sphere's plasmon needs ε₁ near −3.5 and a small ε₂.", "From 3.17 eV to 4.30 eV, ε₁ is negative for one polarisation and positive for another, and that is the widest of several such stretches. But to count as hyperbolic it has to be larger in size than ε₂ in both, and no such range is 0.05 eV wide. Within that stretch it comes nearest at 3.43 eV, where ε is −5.3 + 20i across c and 4.6 + 17i along c."]}, "run_times": {"this_property": ["r²SCAN single point with independent-particle optics (4 atoms, 810 k-points, 405-point k-mesh for the optics, 65 bands, k·p interpolation between the k-points): 31 s on 4 vCPUs (AMD EPYC)."]}}